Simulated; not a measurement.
{"formula": "CdMoTeO6", "space_group": "P-42_1m", "property": "relaxed structure and ground state", "method": {"name": "vdW-DF-cx", "program": "VASP 6.6.1", "in_general": "The crystal is relaxed with density functional theory in VASP, a plane-wave PAW code, using vdW-DF-cx, a nonlocal van der Waals functional, with spin. DFT starts from a learned potential's guess (PET-MAD or PET-OMat) where that lies near the starting structure, and from the starting structure too where the guess goes far. A few collinear magnetic orders are tried wherever a moment survives, and the relaxation keeps the starting symmetry unless such an order lowers it. All this is at 0 K, for perfectly ordered crystals, without zero-point energy, spin–orbit coupling or a Hubbard U. VASP gives the energies, forces and stresses, and our own optimiser moves the atoms and the cell, with the stress corrected for the finite cutoff."}, "structure": {"cell": {"a": 5.276, "c": 8.998}, "sites": [["Cd", "2a", 0, 0, 0], ["Mo", "2c", 0, 0.5, 0.3156], ["Te", "2c", 0, 0.5, 0.7362], ["O", "4e", 0.1827, 0.6827, 0.433], ["O", "4e", 0.2825, 0.7825, 0.7864], ["O", "4e", 0.3041, 0.8041, 0.1262]], "relaxed_in": "vdW-DF-cx", "starting_structure": "a measured one from the Crystallography Open Database", "before_relaxation": {"space_group": "P-42_1m", "cell": {"a": 5.286, "c": 9.066}, "sites": [["Cd", "2a", 0, 0, 0], ["Mo", "2c", 0, 0.5, 0.314], ["Te", "2c", 0, 0.5, 0.7424], ["O", "4e", 0.1803, 0.6803, 0.4299], ["O", "4e", 0.2821, 0.7821, 0.7872], ["O", "4e", 0.309, 0.809, 0.1231]]}}, "values": {"volume_Å3_per_atom": 13.92, "density_g_per_cm3": 5.73, "formation_energy_eV_per_atom": -1.567, "band_gap_eV": 2.99, "least_direct_gap_eV": 3.16, "magnetic_order": "none"}, "measured": ["Measured at an unlisted temperature: a = 5.286 Å and c = 9.066 Å (Zhao et al., Journal of Materials Chemistry C, 2013; COD 7233205). The relaxed volume is 1.1% smaller. In the measured cell, the relaxed fractional coordinates put every atom within 0.06 Å of its measured place."], "notes_on_the_results": {"notes": ["Relaxed CdMoTeO₆: space group P-42_1m, 18 atoms in the primitive cell, 13.92 Å³ per atom, 5.73 g/cm³", "Neighbours: Cd has 8 O (4 at 2.22 and 4 at 2.69 Å). Mo has 4 O (2 at 1.73 and 2 at 1.86 Å) [MoO₄ tetrahedron, angles 104 to 121°]. Te has 4 O (2 at 1.92 and 2 at 2.16 Å, the nearest two 99° apart). O1 has 1 Mo at 1.73 Å. O2 has 1 Mo at 1.86 Å, 1 Te at 2.16 Å (Mo–O–Te 138°) and 2 Cd at 2.69 Å. O3 has 1 Te at 1.92 Å and 2 Cd at 2.22 Å. The shortest Cd–Cd distance is 3.73 Å and Cd–Mo 3.88 Å.", "The strongest bonds, judged by their lengths, form layers, and the shortest contact between those is O–O at 2.99 Å.", "Formation energy: −1.567 eV per atom, from hcp Cd (space group P6_3/mmc), bcc Mo (space group Im-3m), trigonal Te (space group P3_121) and O₂ molecules.", "Magnetism: no moments survive from a start with parallel spins.", "Band gap (vdW-DF-cx): 2.99 eV, indirect, from Γ to a point near k = (0.46, 0.01, 0.5). The least direct gap is 3.16 eV, at a point near k = (0.42, 0.05, 0.5). Here k is in the reciprocal axes of the conventional cell."]}, "run_times": {"this_calculation": ["VASP, vdW-DF-cx single point (18 atoms, 18 k-points, spin-polarised, light settings): 56 s on 32 vCPUs (Intel Xeon).", "The learned potential PET-OMat, finite-difference Hessian to precondition DFT's relaxation, 2 runs (18 atoms): 9 s each on 4 vCPUs (AMD EPYC).", "VASP, vdW-DF-cx relaxation, 2 runs (18 atoms): 2.4 min (96 k-points, 3 steps) and 2.7 min (18 k-points, 4 steps) on 32 vCPUs (AMD EPYC).", "VASP, vdW-DF-cx single point with band energies (18 atoms, 36 k-points, bands at 94 k-points): 2.0 min on 32 vCPUs (AMD EPYC).", "Together these used 4.3 vCPU-hours."]}}